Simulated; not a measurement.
{"film": "CoAl", "face": "CoAl(110)", "precursor": "Co(iPr-dad)2", "co_reactants": ["Al(CH3)3"], "abbreviations": {"iPr-dad": "1,4-diisopropyl-1,4-diazabutadiene, C8H16N2"}, "about": "A calculated cycle of thermal atomic layer deposition (ALD), in growth on one face of the film itself, so it says nothing of nucleation on another material. Its values are calculated, and use a measurement only where they say so. The precursor and the process may never have been tried, and volatility wasn't calculated. * marks an adsorbed species, (g) a gas and (s) a solid. Formulas show which atoms are joined, and no multiple bonds.", "caveat": "In rev-vdW-DF2's tests of this slab with Cl, CO and an adatom, a finer k-mesh than the energies' moved an energy of adsorption by up to 0.02 eV (0.8%), a wider cell (where the site was the same) by 0.006 eV (0.3%), and more held layers by 0.04 eV (1.9%), where the percentages are of those energies' mean size. The clean slab has no moment in rev-vdW-DF2, but r²SCAN+rVV10 has a magnetic state that is 41 meV an atom lower, which isn't used.", "series": ["Thermal ALD on CoAl(110) with Al(CH3)3, in which the metal's precursor changes", "Thermal ALD on CoAl(110) from Co(iPr-dad)2, in which the co-reactant changes", "Thermal ALD from Co(iPr-dad)2 and Al(CH3)3, in which the film or its face changes"], "conditions": "Co(iPr-dad)2 at 10 Pa for 2 s, then Al(CH3)3 at 100 Pa for 10 s, each followed by 5 s in vacuum. Single Al(CH3)3 units are in equilibrium with larger molecules, which are taken to land as such units with no barrier.", "method": {"slab": "The slab was cut from the crystal at rev-vdW-DF2's lattice (a = 2.839 Å), and is 6.2 Å thick, with its lowest 50% of atoms held and Al and Co outermost. It's the face that NiAl and RhAl have lowest in rev-vdW-DF2, and its surface energy is 5% above that of CoAl's own lowest, (210), at the middle of the film's range of chemical potentials.", "dft": "Plane-wave PAW DFT in our DFT code. Each adsorbed fragment and each step was calculated alone on a slab about 11 to 14 Å wide. Learned potentials proposed poses and paths, and rev-vdW-DF2 gave the structures and the adsorbates' harmonic vibrations. r²SCAN+rVV10, optB88-vdW and RPBE are single points on those. optB88-vdW is close kin to rev-vdW-DF2, so their agreement shows little. RPBE has no dispersion, and can leave a molecule unbound on those structures, which acts as a false barrier to its landing, so its kinetics means little for bulky precursors. r²SCAN+rVV10 would make this slab a magnet, so for states with a moment it ran without spin, and rev-vdW-DF2's change with spin was added. ", "network": "The steps were listed by rule: the loss of each ligand, the scissions of small fragments, chosen transfers of H and of ligands, and the ways to volatile products. A step outside that list may be faster. A metal complex or silane that any of our cycles doses is taken only in the pose in which it lands, even where a step makes it on the face. Some have a form that is lower by 0.2 to about 2 eV, so such a step can be far too slow. A larger ligand breaks down only by the one or two routes that a rough search with the learned potential PET-MAD found easiest, and takes H in one order. That choice matters: for one Ru precursor, adding other cycles' carbon fragments cut the growth 7 to 600 times, and the precursor's own deposition thousands of times. The co-reactant by itself runs on all this cycle's steps, which depend on the precursor's ligands, so its own deposit, and whether growth counts as self-limited, can differ greatly between cycles on one face.", "rates": "Harmonic transition-state theory, on the adsorbates' own modes less a saddle's lowest, with those under 50 cm⁻¹ raised to that, and ideal gases with their full entropy. There's no tunnelling, and equivalent paths count once. Diffusion and a molecule's landing in its adsorbed state are assumed to have no barrier. An atom joins or leaves a solid, with no barrier, as a bare adatom. On a flat face a lone one usually lies well above the solid, so the last ligand may leave more easily at a real step or island. A metal atom can also do so with one of the face's O, as at a kink, and in a further run with one halogen. Either can give etching, which may or may not be real. Where DFT's layers of a compound film's own elements, or of Al or Zn, gather into islands, atoms also pass straight between those and the solids, which can speed etching as well as growth, though a step's values are a lone adatom's. Other atoms first have to leave theirs.", "simulation": "Our own mean-field rate equations, with 15 sites a nm² and nothing fitted to measurements, ran from the clean face for up to 100 cycles. Residues can go on building up for thousands, so even a growth that isn't marked as still changing may later fall, or stop. By-products never return, one with a metal, Si or B but no C or H leaves no faster than its vapour pressure in that functional allows (where it isn't also a reactant, and the calculated solids and 100 Pa of O2 can make it up; RPBE's is often many powers of ten above the others', and can give false etching), and the face keeps its structure. In a cycle, residues stay on top and block the face, and a solid that their chemical potentials favour is only noted. The precursor was also run by itself, on the steps that all its cycles on this face share, and once more with its metal's carbides, nitrides, oxides and phosphides free to grow and one atomic layer of the film within reach. Any carbon of its own can also become graphite, with no barrier, in a third such run, and in no other. In those three its own O, and its N except on a nitride, are crowded as its other fragments are. No other solid has a surface of its own, so the model can miss the growth of an oxide that ends a real window. The cycles ended sooner only where they repeated exactly, or were very slow to integrate. Any others are marked as still changing if their deposit varied by over 5% plus 0.005 atoms a nm² in the last 30, unless they swing. A swing's mean can depend on the time steps. The metal and each calculated compound of the film's two elements can grow, with no barrier to nucleation or to mixing, though a bare metal atom reaches a compound only through its pure solid, and one atomic layer of the earlier film can react in each cycle, or in the whole of a reactant's run by itself. Many windows rest on that depth. Bare foreign adatoms that are under 1e-20 a site name no solid, unless the face also holds islands of them, or bare carbon chains.", "crowding": "A fragment's binding weakens as in DFT's layers of it, or of one with the same two or more atoms other than H, and steeply beyond the densest, which a small cell can make too sharp for a large ligand. Any other, and NH3, is raised by the layer's spreading pressure times its van der Waals footprint, and if it's volatile by at most its binding. Any attraction in DFT's layers is left out, unless single atoms gather into islands. A gas with a calculated vapour pressure counts as volatile above 1e-4 Pa, a sharp switch that can itself start or stop the growth. Only this cycle's own layers lend their curves, so another cycle on this face may crowd the same fragment differently. A molecule that may lie on top of the layer takes almost no room, so one that evaporates slowly can pile up past a layer. A metal complex's saddle is raised as its reactants are, and any other by the mean of its two sides. There are no hydrogen bonds between unlike species, so NH3 and H2O are hindered too much. In 5678 of our rev-vdW-DF2 calculations of a fragment or a saddle in a layer of another, made after this rule was chosen, the mean rise was 0.52 eV, and 0.80 eV by this rule, whose mean error was 0.50 eV (77% of the rises' mean size). 40% of those layers were of O, CO, Cl or F, and 75% on pure metals. A full layer can jam, since a step's products need their whole size in it, which can give a false lack of growth. Growth can be very sensitive to those sizes: making one residue 7% smaller cut one cycle's a hundredfold, and giving fragments that differ only in H their own sizes, in place of one, moved some onsets by over 200 K, in several functionals alike. The model also assumes that H crowds only H, that bare metal atoms crowd only each other, that a co-reactant's own O, N, halogen, Si, B, Al or Zn species crowd only each other (but for O beside a halide or oxide precursor), and that all the rest crowd each other. In DFT's layers those groups do crowd each other. The assumption stands in for a real layer's defects and for reactions on top of it, so the groups' amounts can add up to more than a real face holds. One further run has a single group. Where a layer was calculated in two cells, and its lone fragment binds more strongly in the wider one than in the narrower, that gain is left out, as is any smaller repulsion."}, "checks_against_measurements": ["This model missed our pass mark against published processes (70% of each outcome right, and temperatures within 50 K, better than guessing their median and 75% in order). So did an earlier version, whose cases guided its changes. It ran at its own doses, on flat faces, and is fitted to no case, but wasn't built blind to any. Growth counted, self-limited or not, at any temperature that the paper tried, unless one foreign solid stayed favoured. The figures are rev-vdW-DF2's. Its new cases are too few for a pass. Of 6 processes that grew the metal, it grew it in 3, but all of those are just old cases with one more dose. In 6 that grew an oxide or a nitride, it grew no metal, but nothing else either. For 7 precursors, its temperatures of decomposition were a mean 219 K from the published ones (42% of the absolute temperature; +162 K with its sign), or 120 K (23%; +40 K) if their carbon can become graphite, against 85 K for guessing their median. Many of the published ones are only upper bounds, and one is disputed. On the old cases, which are no test of the changes, it grew the metal in 19 of the 24 that did (RPBE in 4, and rev-vdW-DF2 in 2 if every adsorbate crowds every other), and wrongly in 3 of the 11 that didn't. It was off by 78 K (16%; +58 K) in 18 lowest reported temperatures of growth, against 47 K for guessing, and by 267 K (50%; +255 K) in 8 of decomposition, or 126 K (24%; +37 K) with graphite, against 86 K. Temperatures outside 50 to 650 °C count as those ends, and without graphite 9 of the 15 precursors didn't decompose below 650 °C. Most of the processes that grew the metal burn the ligands of Ru, Rh or Ir, and none confirms the model's growth from a chloride, or of a silicide or an aluminide.", "Against the tabulated enthalpies of 26 whole reactions of 12 precursors (halides, carbonyls and RuO₄), for each molecule of precursor, the mean absolute error was 1.57 eV (47% of the mean size) in rev-vdW-DF2, 1.59 (47%) in r²SCAN+rVV10, 1.94 (57%) in optB88-vdW and 1.76 (52%) in RPBE. Every one was too far uphill in every method, so the methods' spread doesn't show this error. VASP repeated three of them in all but RPBE, and was a further 0.05 to 0.36 eV uphill (2% to 13% of the error). In rev-vdW-DF2, 93 differences between them of over 0.3 eV (5.1 on average) were 15% off, and 95% had the right sign. So rev-vdW-DF2 missed our pass mark (0.5 eV and 15%). For 3 that burn two precursors' ligands, the mean absolute error was 5.53 eV (8.9% of the mean size) in rev-vdW-DF2, 4.46 (7.1%) in r²SCAN+rVV10, 5.67 (9.1%) in optB88-vdW and 4.88 (7.8%) in RPBE. So rev-vdW-DF2 missed our pass mark (the same).", "Against 15 barriers of small molecules on Ru, Rh, Ir and NiAl, derived from measurements (three are those of functionals that match molecular beams, one of them RPBE), the mean absolute error was 0.41 eV (46% of the mean size) in rev-vdW-DF2, 0.50 (55%) in r²SCAN+rVV10, 0.35 (39%) in optB88-vdW and 0.16 (18%) in RPBE. On average rev-vdW-DF2 put the 7 from the gas 0.56 eV (77%) too low, the 5 splittings on the surface 0.29 eV (31%) too low and the 3 recombinations 0.28 eV (22%) too high. In rev-vdW-DF2, 29 differences between them of over 0.2 eV (0.87 on average) were 58% off, and 86% had the right sign. So rev-vdW-DF2 missed our pass mark (0.2 eV and 25%, with differences under 50% off and 85% right in sign). RPBE met it. Trends between faces are barely tested. No measured case had a halogen, a precursor or a large ligand, or was on Mo or a silicide.", "Against 9 binding energies of H, O and small molecules on Ru, Rh and Ir, derived from measurements, the mean absolute error was 0.33 eV (29% of the mean size) in rev-vdW-DF2, 0.49 (43%) in r²SCAN+rVV10, 0.33 (29%) in optB88-vdW and 0.29 (25%) in RPBE. In rev-vdW-DF2, all of them were too strong. RPBE's error is mostly that of NH₃ and two alkanes, which it binds too weakly or not at all. In rev-vdW-DF2, 7 differences between them of over 0.2 eV (0.61 on average) were 25% off, and 100% had the right sign. So rev-vdW-DF2 missed our pass mark (0.2 eV and 25%, with differences under 50% off and 85% right in sign). Trends between faces are barely tested. No measured case had a halogen, a precursor or a large ligand, or was on Mo or a compound."], "this_network": {"fragments": 69, "steps": {"with a saddle": 97, "with no saddle on their lowest proposed path": 1, "with an estimated top": 1}, "layers": 15}, "how_steps_are_given": "Each functional's list is the reaction energy and the barrier (electronic, in eV), and log10 of the rate constant per second at 200, 300 and 400 °C. All are for the bare face, and count from reactants that lie apart, so crowding changes them. A rate is the constant times each reactant's coverage, and a landing's is for one site at its dose's pressure. The bonds and the prefactor are rev-vdW-DF2's, and the prefactor goes with the electronic barrier at 300 °C. The lists of fastest steps rank only scissions, chosen transfers and desorption, and not additions or most other reverse steps, which may be faster.", "cycle": {"simulation": "rev-vdW-DF2's at 400 °C", "outcome": "no growth of CoAl, with solid C favoured", "route": "A closed route for one unit of film, which doesn't run at any useful rate. It's pieced together from the commonest steps in any of that simulation's cycles, with a preference for taking up a co-reactant and for ordinary by-products.", "net": {"reaction": "Co(iPr-dad)2(g) + Al(CH3)3(g) → CoAl(s) + 5 CH3CCH(g) + 4 HCN(g) + 17/2 H2(g)", "electronic energy, and free energy at 200, 300 and 400 °C with each gas at 1 bar, in eV": {"rev-vdW-DF2": [17.77, 4.64, 2.4, 0.16], "r²SCAN+rVV10": [19.78, 6.65, 4.41, 2.17], "optB88-vdW": [17.56, 4.43, 2.19, -0.06], "RPBE": [14.8, 1.67, -0.57, -2.82]}, "agreement": "The functionals disagree on the sign at 300 °C, where they differ by up to 4.98 eV, or 208% of its mean size.", "by_other_methods": {"about": "Enthalpy at 298 K, partly from measurement. The gases and the solid's free atoms are in each method, in Gaussians, with rev-vdW-DF2's vibrations. The atoms condense by their elements' measured enthalpies of sublimation (CRC Handbook, 2000), and a compound forms from its elements in rev-vdW-DF2. It has no spin–orbit coupling, whose lowering of a heavy atom would put deposition further downhill. No rate or simulation uses it. Against the tabulated enthalpies of 12 reductions of gaseous halides and oxides by H₂, the mean absolute error was 0.46 eV (20% of the mean size) in ωB97M-V, 0.55 (23%) in ωB97M(2) and 0.35 (15%) in CCSD(T). So ωB97M-V missed our pass mark (0.5 eV and 15%). On the 26 reactions by which the slabs' methods were checked, the mean absolute error was 0.72 eV (21% of the mean size) in ωB97M-V, 0.85 (25%) in ωB97M(2) and 0.32 (9.4%) in CCSD(T). On the 3 that burn ligands, the mean absolute error was 1.68 eV (2.7% of the mean size) in ωB97M-V, 1.68 (2.7%) in ωB97M(2) and 0.32 (2.1%) in CCSD(T) (on the 1 that gave a value). No scored case had Rh or Ir. The double hybrid ωB97M(2) can break down on Ni and Co complexes: it gives 4.0 eV for Ni(CO)4 → Ni + 4 CO, over twice CCSD(T)'s 1.9. No scored case had Co.", "enthalpy_at_25_°C_eV": {"ωB97M-V": 15.31, "ωB97M(2)": 15.14}}}, "doses": [{"dose": "Co(iPr-dad)2", "sum": "Co(iPr-dad)2(g) + Al* → CoAl(s) + 4 HCN(g) + 4 CCC* + 17/2 H2(g) + 11 H*", "steps": [{"step": "Co(iPr-dad)2(g) → Co(iPr-dad)2*", "rev-vdW-DF2": [-2.33, 0.0, 3.6, 3.6, 3.6], "r²SCAN+rVV10": [-2.47, 0.0, 3.6, 3.6, 3.6], "optB88-vdW": [-2.32, 0.0, 3.6, 3.6, 3.6], "RPBE": [1.42, 1.42, -21.8, -19.1, -17.1]}, {"step": "Co(iPr-dad)2* → Co(CH3CH(CH3)NCHCHNC(CH3)CH3)(iPr-dad)* + H*", "rev-vdW-DF2": [-1.91, 0.41, 10.1, 10.6, 11.0], "r²SCAN+rVV10": [-1.88, 0.56, 8.5, 9.3, 9.9], "optB88-vdW": [-1.72, 0.46, 9.5, 10.2, 10.6], "RPBE": [-1.75, 0.22, 12.1, 12.3, 12.5], "bonds_at_the_saddle": "C–H 1.57 Å", "log10_prefactor": 14.2}, {"step": "Co(CH3CH(CH3)NCHCHNC(CH3)CH3)(iPr-dad)* → Co(iPr-dad)* + CH3CH(CH3)NCHCHNC(CH3)CH3*", "rev-vdW-DF2": [-0.4, 1.08, 1.9, 3.9, 5.3], "r²SCAN+rVV10": [2.1, 4.1, 5.4], "optB88-vdW": [-0.24, 0.96, 3.2, 4.9, 6.2], "RPBE": [-0.65, 0.57, 7.3, 8.3, 9.1], "bonds_at_the_saddle": "Co–N 2.74 Å", "log10_prefactor": 13.4}, {"step": "Co(iPr-dad)* → Co(CH3CH(CH3)NCHCHNC(CH3)CH3)* + H*", "rev-vdW-DF2": [-0.33, 0.12, 12.5, 12.6, 12.6], "r²SCAN+rVV10": [-0.38, 0.09, 12.7, 12.8, 12.8], "optB88-vdW": [-0.3, 0.15, 12.2, 12.3, 12.4], "RPBE": [-0.41, 0.2, 11.6, 11.8, 12.0], "bonds_at_the_saddle": "C–H 1.57 Å", "log10_prefactor": 13.6}, {"step": "Co(CH3CH(CH3)NCHCHNC(CH3)CH3)* → Co* + CH3CH(CH3)NCHCHNC(CH3)CH3*", "rev-vdW-DF2": [-0.3, 1.08, 1.7, 3.6, 5.0], "r²SCAN+rVV10": [-0.03, -0.5, 1.8, 3.4], "optB88-vdW": [-0.23, 1.02, 2.2, 4.1, 5.4], "RPBE": [-0.1, 1.16, 0.7, 2.8, 4.3], "bonds_at_the_saddle": "Co–N 2.67 Å", "log10_prefactor": 13.1}, {"step": "CH3CH(CH3)NCHCHNC(CH3)CH3* → CH3CH(CH3)NCHCHNC(CH2)CH3* + H*", "times": "2", "rev-vdW-DF2": [-0.7, 0.77, 7.0, 8.2, 9.0], "r²SCAN+rVV10": [-0.87, 0.71, 7.7, 8.8, 9.5], "optB88-vdW": [-0.6, 0.78, 7.0, 8.2, 9.0], "RPBE": [-0.46, 0.8, 6.7, 7.9, 8.8], "bonds_at_the_saddle": "C–H 1.53 Å", "log10_prefactor": 15.0}, {"step": "CH3CH(CH3)NCHCHNC(CH2)CH3* → CH3CH(CH3)NCHCHNC(CH)CH3* + H*", "times": "2", "rev-vdW-DF2": [-0.27, 0.25, 11.5, 11.9, 12.1], "r²SCAN+rVV10": [-0.28, 0.25, 11.6, 11.9, 12.1], "optB88-vdW": [-0.26, 0.28, 11.3, 11.7, 11.9], "RPBE": [-0.26, 0.28, 11.2, 11.6, 11.9], "bonds_at_the_saddle": "C–H 1.67 Å", "log10_prefactor": 14.1}, {"step": "CH3CH(CH3)NCHCHNC(CH)CH3* → CH3CH(CH3)NCCHNC(CH)CH3* + H*", "times": "2", "rev-vdW-DF2": [-0.47, 0.8, 5.8, 7.1, 8.0], "r²SCAN+rVV10": [-0.56, 0.73, 6.5, 7.7, 8.6], "optB88-vdW": [-0.42, 0.81, 5.7, 7.0, 8.0], "RPBE": [-0.47, 0.73, 6.5, 7.7, 8.5], "bonds_at_the_saddle": "C–H 1.46 Å", "log10_prefactor": 14.1}, {"step": "CH3CH(CH3)NCCHNC(CH)CH3* → CH3CH(CH3)NCCHNC(C)CH3* + H*", "times": "2", "rev-vdW-DF2": [-0.05, 0.73, 6.8, 7.9, 8.8], "r²SCAN+rVV10": [-0.08, 0.77, 6.4, 7.6, 8.5], "optB88-vdW": [0.01, 0.76, 6.5, 7.7, 8.5], "RPBE": [0.0, 0.85, 5.5, 6.8, 7.8], "bonds_at_the_saddle": "C–H 1.54 Å", "log10_prefactor": 14.3}, {"step": "CH3CH(CH3)NCCHNC(C)CH3* → CH3CH(CH3)NCCHN* + CH3CC*", "times": "2", "rev-vdW-DF2": [0.05, 0.82, 5.1, 6.6, 7.6], "r²SCAN+rVV10": [-0.24, 0.73, 6.2, 7.5, 8.4], "optB88-vdW": [0.03, 0.85, 4.9, 6.4, 7.5], "RPBE": [-0.12, 0.91, 4.2, 5.9, 7.0], "bonds_at_the_saddle": "C–N 1.79 Å", "log10_prefactor": 13.9}, {"step": "CH3CH(CH3)NCCHN* → CH3C(CH3)NCCHN* + H*", "times": "2", "rev-vdW-DF2": [-0.55, 0.79, 6.1, 7.3, 8.1], "r²SCAN+rVV10": [-0.52, 0.88, 5.2, 6.5, 7.5], "optB88-vdW": [-0.48, 0.81, 5.9, 7.1, 7.9], "RPBE": [-0.5, 1.0, 3.9, 5.5, 6.6], "bonds_at_the_saddle": "C–H 1.45 Å", "log10_prefactor": 14.2}, {"step": "CH3C(CH3)NCCHN* → CH3C(CH2)NCCHN* + H*", "times": "2", "rev-vdW-DF2": [-0.21, 0.87, 5.1, 6.5, 7.4], "r²SCAN+rVV10": [-0.38, 0.82, 5.6, 6.9, 7.7], "optB88-vdW": [-0.04, 0.94, 4.3, 5.8, 6.8], "RPBE": [0.36, 1.17, 1.9, 3.8, 5.1], "bonds_at_the_saddle": "C–H 1.52 Å", "log10_prefactor": 14.1}, {"step": "CH3C(CH2)NCCHN* → CH3C(CH)NCCHN* + H*", "times": "2", "rev-vdW-DF2": [-0.33, 0.25, 11.6, 12.0, 12.2], "r²SCAN+rVV10": [-0.44, 0.24, 11.7, 12.0, 12.2], "optB88-vdW": [-0.32, 0.28, 11.3, 11.7, 12.0], "RPBE": [-0.43, 0.27, 11.3, 11.7, 12.0], "bonds_at_the_saddle": "C–H 1.67 Å", "log10_prefactor": 14.1}, {"step": "CH3C(CH)NCCHN* → CH3C(C)NCCHN* + H*", "times": "2", "rev-vdW-DF2": [-0.3, 0.32, 11.8, 12.3, 12.6], "r²SCAN+rVV10": [-0.19, 10.4, 11.1, 11.6], "optB88-vdW": [-0.28, 0.36, 11.4, 11.9, 12.3], "RPBE": [-0.43, 0.2, 13.0, 13.1, 13.1], "bonds_at_the_saddle": "C–H 1.57 Å", "log10_prefactor": 15.1}, {"step": "CH3C(C)NCCHN* → CH3C(C)NC* + HCN*", "times": "2", "rev-vdW-DF2": [-0.44, 0.8, 3.0, 4.6], "r²SCAN+rVV10": [-0.6, 0.8, 3.1, 4.7], "optB88-vdW": [-0.35, 1.38, -0.2, 2.2, 3.9], "RPBE": [-0.53, 1.17, 2.0, 4.1, 5.5], "bonds_at_the_saddle": "C–C 1.81 Å", "log10_prefactor": 14.3}, {"step": "CH3C(C)NC* → CH3CC* + CN*", "times": "2", "rev-vdW-DF2": [-0.17, 0.79, 4.5, 5.9, 7.0], "r²SCAN+rVV10": [-0.48, 0.59, 6.5, 7.6, 8.4], "optB88-vdW": [-0.21, 0.75, 4.9, 6.3, 7.2], "RPBE": [-0.03, 0.92, 3.1, 4.8, 6.0], "bonds_at_the_saddle": "N–C 1.89 Å", "log10_prefactor": 12.8}, {"step": "CH3CC* → CH2CC* + H*", "times": "4", "rev-vdW-DF2": [0.12, 0.99, 3.4, 4.9, 6.0], "r²SCAN+rVV10": [0.1, 1.0, 3.2, 4.8, 5.9], "optB88-vdW": [0.16, 1.05, 2.7, 4.4, 5.5], "RPBE": [0.19, 1.15, 1.6, 3.5, 4.8], "bonds_at_the_saddle": "C–H 1.59 Å", "log10_prefactor": 13.6}, {"step": "CH2CC* → CHCC* + H*", "times": "4", "rev-vdW-DF2": [0.03, 0.83, 4.7, 6.0, 6.9], "r²SCAN+rVV10": [-0.09, 0.77, 5.3, 6.5, 7.3], "optB88-vdW": [0.1, 0.95, 3.4, 4.9, 6.0], "RPBE": [0.39, 1.12, 1.5, 3.3, 4.6], "bonds_at_the_saddle": "C–H 1.62 Å", "log10_prefactor": 13.2}, {"step": "CHCC* → CCC* + H*", "times": "4", "rev-vdW-DF2": [-0.13, 0.68, 7.2, 8.2, 9.0], "r²SCAN+rVV10": [-0.19, 0.71, 6.8, 7.9, 8.7], "optB88-vdW": [-0.05, 0.75, 6.4, 7.6, 8.5], "RPBE": [-0.15, 0.69, 7.1, 8.1, 8.9], "bonds_at_the_saddle": "C–H 1.68 Å", "log10_prefactor": 14.2}, {"step": "CN* + H* → HCN*", "times": "2", "rev-vdW-DF2": [0.03, 1.0, 2.5, 4.3, 5.7], "r²SCAN+rVV10": [0.03, 1.07, 1.7, 3.7, 5.1], "optB88-vdW": [0.02, 1.03, 2.2, 4.1, 5.4], "RPBE": [0.11, 0.99, 2.5, 4.4, 5.7], "bonds_at_the_saddle": "C–H 1.41 Å", "log10_prefactor": 13.1}, {"step": "HCN* → HCN(g)", "times": "4", "rev-vdW-DF2": [2.29, 2.29, -6.8, -2.6, 0.3], "r²SCAN+rVV10": [2.67, 2.67, -10.8, -5.9, -2.5], "optB88-vdW": [2.17, 2.17, -5.5, -1.6, 1.2], "RPBE": [1.47, 1.47, 1.9, 4.6, 6.4], "log10_prefactor": 17.5}, {"step": "2 H* → H2*, with no saddle by assumption", "times": "17/2", "note": "Many starts of H2* fell apart as they relaxed on the learned potential PET-MAD, so the simulation lets it split and rejoin with no saddle, beside any path that has one. DFT didn't test that.", "reaction_energy_eV": {"rev-vdW-DF2": 1.43, "r²SCAN+rVV10": 1.67, "optB88-vdW": 1.3, "RPBE": 1.2}}, {"step": "H2* → H2(g)", "times": "17/2", "rev-vdW-DF2": [0.04, 0.04, 11.6, 11.5, 11.4], "r²SCAN+rVV10": [0.04, 0.04, 11.7, 11.6, 11.5], "optB88-vdW": [0.05, 0.05, 11.5, 11.4, 11.3], "RPBE": [0.0, 0.0, 12.1, 11.9, 11.8], "log10_prefactor": 11.9}, {"step": "Co* → Co(s)", "note": "r²SCAN+rVV10's energy is left out, since the adatom's borrowed change with spin wouldn't cancel against the solid's own. That functional's simulation still uses it.", "reaction_energy_eV": {"rev-vdW-DF2": -0.96, "optB88-vdW": -0.91, "RPBE": -0.7}}, {"step": "Co(s) + Al* → CoAl(s)", "reaction_energy_eV": {"rev-vdW-DF2": -0.65, "r²SCAN+rVV10": -0.53, "optB88-vdW": -0.62, "RPBE": -0.77}}]}, {"dose": "Al(CH3)3", "sum": "Al(CH3)3(g) + 4 CCC* + 11 H* → Al* + 5 CH3CCH(g)", "steps": [{"step": "Al(CH3)3(g) → Al(CH3)3*", "rev-vdW-DF2": [-1.33, 0.0, 5.0, 4.9, 4.9], "r²SCAN+rVV10": [-1.7, 0.0, 5.0, 4.9, 4.9], "optB88-vdW": [-1.21, 0.0, 5.0, 4.9, 4.9], "RPBE": [-0.18, 0.0, 0.6, 0.4, 0.4]}, {"step": "Al(CH3)3* → Al(CH3)2* + CH3*, with no saddle by assumption", "note": "Many starts of Al(CH3)3* fell apart as they relaxed on the learned potential PET-MAD, so the simulation lets it split and rejoin with no saddle, beside any path that has one. DFT didn't test that.", "reaction_energy_eV": {"rev-vdW-DF2": -0.59, "r²SCAN+rVV10": -0.49, "optB88-vdW": -0.59, "RPBE": -0.69}}, {"step": "Al(CH3)2* → Al(CH3)* + CH3*", "note": "Its lowest proposed path had no saddle. Any further barrier is the height of a pose on that path over the lowest one.", "rev-vdW-DF2": [-0.71, 0.0, 13.0, 12.8, 12.6], "r²SCAN+rVV10": [-0.95, 0.0, 13.0, 13.1, 13.1], "optB88-vdW": [-0.56, 0.0, 12.2, 12.0, 11.9], "RPBE": [-0.51, 0.0, 11.5, 11.5, 11.5], "log10_prefactor": 12.8}, {"step": "Al(CH3)* → Al* + CH3*", "rev-vdW-DF2": [0.53, 1.29, -1.5, 0.8, 2.4], "r²SCAN+rVV10": [0.5, 1.38, -2.5, 0.0, 1.7], "optB88-vdW": [0.64, -2.4, 0.1, 1.8], "RPBE": [0.96, 1.66, -5.5, -2.5, -0.4], "bonds_at_the_saddle": "Al–C 2.38 Å", "log10_prefactor": 12.1}, {"step": "CH3* → CH2* + H*", "times": "3", "rev-vdW-DF2": [-0.11, 0.39, 9.9, 10.5, 10.9], "r²SCAN+rVV10": [-0.19, 0.43, 9.5, 10.2, 10.6], "optB88-vdW": [-0.01, 0.43, 9.4, 10.1, 10.6], "RPBE": [-0.02, 0.44, 9.4, 10.1, 10.5], "bonds_at_the_saddle": "C–H 1.72 Å", "log10_prefactor": 13.9}, {"step": "CH2* → CH* + H*", "times": "3", "rev-vdW-DF2": [-0.65, 0.05, 12.9, 12.9, 12.9], "r²SCAN+rVV10": [-0.65, 0.06, 12.8, 12.8, 12.9], "optB88-vdW": [-0.65, 0.06, 12.7, 12.8, 12.8], "RPBE": [-0.62, 0.06, 12.8, 12.8, 12.9], "bonds_at_the_saddle": "C–H 1.50 Å", "log10_prefactor": 13.3}, {"step": "2 CH* → C2H2*", "rev-vdW-DF2": [-0.31, 1.3, -1.4, 1.1, 2.8], "r²SCAN+rVV10": [-0.37, 1.34, -1.8, 0.7, 2.5], "optB88-vdW": [-0.34, 1.24, -0.7, 1.6, 3.3], "RPBE": [-0.26, -2.1, 0.5, 2.3], "bonds_at_the_saddle": "C–C 2.11 Å", "log10_prefactor": 12.5}, {"step": "C2H2* → CHC* + H*", "rev-vdW-DF2": [0.25, 1.17, 2.9, 4.8, 6.2], "r²SCAN+rVV10": [0.3, 1.26, 1.9, 4.0, 5.5], "optB88-vdW": [0.25, 1.21, 2.4, 4.5, 5.9], "RPBE": [0.32, 1.18, 2.8, 4.7, 6.2], "bonds_at_the_saddle": "C–H 1.58 Å", "log10_prefactor": 15.1}, {"step": "CHC* → C2* + H*", "rev-vdW-DF2": [0.28, 1.3, 0.7, 2.9, 4.5], "r²SCAN+rVV10": [0.32, 1.34, 0.3, 2.6, 4.2], "optB88-vdW": [0.27, 1.33, 0.4, 2.6, 4.2], "RPBE": [0.35, 1.34, 0.2, 2.5, 4.1], "bonds_at_the_saddle": "C–H 1.62 Å", "log10_prefactor": 14.3}, {"step": "CCC* + H* → CHCC*", "times": "4", "rev-vdW-DF2": [0.13, 0.81, 4.2, 5.8, 6.8], "r²SCAN+rVV10": [0.19, 0.9, 3.3, 5.0, 6.2], "optB88-vdW": [0.05, 0.8, 4.3, 5.9, 6.9], "RPBE": [0.15, 0.84, 4.0, 5.5, 6.6], "bonds_at_the_saddle": "C–H 1.68 Å", "log10_prefactor": 12.9}, {"step": "C2* + CH* → CHCC*", "rev-vdW-DF2": [0.06, 0.84, 3.8, 5.3, 6.4], "r²SCAN+rVV10": [0.04, 0.82, 3.9, 5.4, 6.5], "optB88-vdW": [0.09, 0.9, 3.1, 4.7, 5.9], "RPBE": [0.08, 0.76, 4.6, 6.0, 7.0], "bonds_at_the_saddle": "C–C 1.98 Å", "log10_prefactor": 12.7}, {"step": "CHCC* + H* → CH2CC*", "times": "5", "rev-vdW-DF2": [-0.03, 0.8, 4.1, 5.7, 6.7], "r²SCAN+rVV10": [0.09, 0.86, 3.5, 5.1, 6.3], "optB88-vdW": [-0.1, 0.85, 3.6, 5.2, 6.3], "RPBE": [-0.39, 0.74, 4.8, 6.2, 7.2], "bonds_at_the_saddle": "C–H 1.62 Å", "log10_prefactor": 12.7}, {"step": "CH2CC* + H* → CH3CC*", "times": "5", "rev-vdW-DF2": [-0.12, 0.87, 3.2, 4.8, 5.9], "r²SCAN+rVV10": [-0.1, 0.9, 2.9, 4.5, 5.7], "optB88-vdW": [-0.16, 0.89, 3.1, 4.7, 5.8], "RPBE": [-0.19, 0.97, 2.2, 4.0, 5.2], "bonds_at_the_saddle": "C–H 1.59 Å", "log10_prefactor": 12.5}, {"step": "CH3CC* + H* → CH3CCH*", "times": "5", "rev-vdW-DF2": [-0.12, 0.87, 3.9, 5.5, 6.7], "r²SCAN+rVV10": [-0.15, 0.93, 3.2, 5.0, 6.2], "optB88-vdW": [-0.15, 0.88, 3.7, 5.4, 6.5], "RPBE": [-0.07, 0.88, 3.8, 5.5, 6.6], "bonds_at_the_saddle": "C–H 1.55 Å", "log10_prefactor": 13.2}, {"step": "CH3CCH* → CH3CCH(g)", "times": "5", "rev-vdW-DF2": [2.92, 2.92, -12.9, -7.6, -4.0], "r²SCAN+rVV10": [3.32, 3.32, -17.2, -11.2, -7.0], "optB88-vdW": [2.78, 2.78, -11.5, -6.4, -2.9], "RPBE": [1.99, 1.99, -3.0, 0.5, 3.0], "log10_prefactor": 18.0}]}]}, "competing_reactions": {"fastest_steps_of_each_reactant_and_ligand": {"Co(iPr-dad)2*": [{"step": "Co(iPr-dad)2* → Co(CH3CH(CH3)NCHCHNC(CH3)CH3)(iPr-dad)* + H*", "values": "as above"}, {"step": "Co(iPr-dad)2* → Co(iPr-dad)* + iPr-dad*", "note": "Its top is the highest of several saddles.", "rev-vdW-DF2": [-2.15, 0.95, 5.3, 6.9, 8.1], "r²SCAN+rVV10": [-2.1, 0.7, 3.2, 4.9], "optB88-vdW": [-1.92, 0.84, 6.4, 7.8, 8.9], "RPBE": [-2.43, 0.0, 13.0, 13.1, 13.1], "bonds_at_the_saddle": "Co–N 2.71 Å", "log10_prefactor": 15.3}, {"step": "Co(iPr-dad)2* → Co(iPr-dad)2(g)", "rev-vdW-DF2": [2.33, 2.33, -1.5, 2.8, 5.8], "r²SCAN+rVV10": [2.47, 2.47, -3.0, 1.5, 4.7], "optB88-vdW": [2.32, 2.32, -1.3, 2.9, 5.9], "RPBE": [-1.42, 0.0, 13.0, 13.1, 13.1], "log10_prefactor": 23.3}], "Al(CH3)3*": [{"step": "Al(CH3)3* → Al(CH3)2* + CH3*", "note": "Its top is the highest of several saddles.", "rev-vdW-DF2": [-0.59, 0.06, 11.9, 12.0, 12.0], "r²SCAN+rVV10": [-0.49, 0.08, 11.6, 11.8, 11.8], "optB88-vdW": [-0.59, 0.08, 11.6, 11.7, 11.8], "RPBE": [-0.69, 0.09, 11.5, 11.7, 11.8], "bonds_at_the_saddle": "Al–C 2.30 Å", "log10_prefactor": 12.5}, {"step": "Al(CH3)3* → Al(CH3)3(g)", "rev-vdW-DF2": [1.33, 1.33, 5.2, 7.5, 9.0], "r²SCAN+rVV10": [1.7, 1.7, 1.2, 4.2, 6.3], "optB88-vdW": [1.21, 1.21, 6.4, 8.5, 9.9], "RPBE": [0.18, 0.18, 13.0, 13.1, 13.1], "log10_prefactor": 19.1}], "iPr-dad*": [{"step": "iPr-dad* → 2 CH3CH(CH3)NCH*", "rev-vdW-DF2": [-0.56, 0.33, 9.9, 10.5, 10.9], "r²SCAN+rVV10": [-0.73, 0.28, 10.5, 11.0, 11.4], "optB88-vdW": [-0.53, 0.36, 9.6, 10.2, 10.7], "RPBE": [-0.71, 0.34, 9.8, 10.4, 10.9], "bonds_at_the_saddle": "C–C 1.79 Å", "log10_prefactor": 13.4}, {"step": "iPr-dad* → CH3CH(CH3)NCHCHNC(CH3)CH3* + H*", "rev-vdW-DF2": [-0.17, 0.62, 7.2, 8.1, 8.8], "r²SCAN+rVV10": [-0.23, 0.59, 7.5, 8.4, 9.0], "optB88-vdW": [-0.04, 0.75, 5.8, 7.0, 7.9], "RPBE": [0.03, 0.81, 5.2, 6.5, 7.4], "bonds_at_the_saddle": "C–H 1.42 Å", "log10_prefactor": 13.6}, {"step": "iPr-dad* → iPr-dad(g)", "rev-vdW-DF2": [3.23, 3.23, -14.1, -8.1, -4.0], "r²SCAN+rVV10": [3.58, 3.58, -17.8, -11.2, -6.6], "optB88-vdW": [3.19, 3.19, -13.6, -7.8, -3.7], "RPBE": [0.92, 0.92, 10.6, 12.2, 13.1], "log10_prefactor": 20.3}], "CH3*": [{"step": "CH3* → CH2* + H*", "values": "as above"}, {"step": "CH3* → CH3(g)", "rev-vdW-DF2": [2.3, 2.3, -7.2, -3.0, -0.2], "r²SCAN+rVV10": [2.32, 2.32, -7.3, -3.2, -0.3], "optB88-vdW": [2.18, 2.18, -5.8, -1.9, 0.8], "RPBE": [1.69, 1.69, -0.7, 2.3, 4.4], "log10_prefactor": 17.2}]}, "the_precursor_alone": {"about": "One dose and purge of the precursor on the clean face at 400 °C, in rev-vdW-DF2's simulation.", "gases_given_off_less_taken_up_per_nm2": {"H2(g)": 12, "HCN(g)": 1.4, "Co(iPr-dad)2(g)": -0.78}, "left_on_each_nm2": {"CCC*": 3.0, "CN*": 1.7, "Co*": 0.24, "C*": 0.11, "C2*": 0.071}, "one_of_its_routes": "Co(iPr-dad)2(g) → Co(s) + 2 HCN(g) + 4 CCC* + 15 H2(g) + 2 CN*", "steps": [{"step": "Co(iPr-dad)2(g) → Co(iPr-dad)2*", "values": "as above"}, {"step": "Co(iPr-dad)2* → Co(CH3CH(CH3)NCHCHNC(CH3)CH3)(iPr-dad)* + H*", "values": "as above"}, {"step": "Co(CH3CH(CH3)NCHCHNC(CH3)CH3)(iPr-dad)* → Co(iPr-dad)* + CH3CH(CH3)NCHCHNC(CH3)CH3*", "values": "as above"}, {"step": "Co(iPr-dad)* → Co(CH3CH(CH3)NCHCHNC(CH3)CH3)* + H*", "values": "as above"}, {"step": "Co(CH3CH(CH3)NCHCHNC(CH3)CH3)* → Co* + CH3CH(CH3)NCHCHNC(CH3)CH3*", "values": "as above"}, {"step": "CH3CH(CH3)NCHCHNC(CH3)CH3* → CH3CH(CH3)NCHCHNC(CH2)CH3* + H*", "times": "2", "values": "as above"}, {"step": "CH3CH(CH3)NCHCHNC(CH2)CH3* → CH3CH(CH3)NCHCHNC(CH)CH3* + H*", "times": "2", "values": "as above"}, {"step": "CH3CH(CH3)NCHCHNC(CH)CH3* → CH3CH(CH3)NCCHNC(CH)CH3* + H*", "times": "2", "values": "as above"}, {"step": "CH3CH(CH3)NCCHNC(CH)CH3* → CH3CH(CH3)NCCHNC(C)CH3* + H*", "times": "2", "values": "as above"}, {"step": "CH3CH(CH3)NCCHNC(C)CH3* → CH3CH(CH3)NCCHN* + CH3CC*", "times": "2", "values": "as above"}, {"step": "CH3CH(CH3)NCCHN* → CH3C(CH3)NCCHN* + H*", "times": "2", "values": "as above"}, {"step": "CH3C(CH3)NCCHN* → CH3C(CH2)NCCHN* + H*", "times": "2", "values": "as above"}, {"step": "CH3C(CH2)NCCHN* → CH3C(CH)NCCHN* + H*", "times": "2", "values": "as above"}, {"step": "CH3C(CH)NCCHN* → CH3C(C)NCCHN* + H*", "times": "2", "values": "as above"}, {"step": "CH3C(C)NCCHN* → CH3C(C)NC* + HCN*", "times": "2", "values": "as above"}, {"step": "CH3C(C)NC* → CH3CC* + CN*", "times": "2", "values": "as above"}, {"step": "CH3CC* → CH2CC* + H*", "times": "4", "values": "as above"}, {"step": "CH2CC* → CHCC* + H*", "times": "4", "values": "as above"}, {"step": "CHCC* → CCC* + H*", "times": "4", "values": "as above"}, {"step": "HCN* → HCN(g)", "times": "2", "values": "as above"}, {"step": "2 H* → H2*, with no saddle by assumption", "times": "15", "values": "as above"}, {"step": "H2* → H2(g)", "times": "15", "values": "as above"}, {"step": "Co* → Co(s)", "values": "as above"}]}, "by_thermodynamics": {"about": "Each reactant's most favourable overall reaction by itself or with the film, whatever its rate, among the calculated solids and this network's gases, by rev-vdW-DF2's free energy at 300 °C.", "Co(iPr-dad)2": {"reaction": "4 CoAl(s) + Co(iPr-dad)2(g) → 4 AlN(s) + 5 Co(s) + 8 C(s) + 8 CH4(g)", "electronic energy, and free energy at 200, 300 and 400 °C with each gas at 1 bar, in eV": {"rev-vdW-DF2": [-12.35, -17.13, -17.98, -18.8], "r²SCAN+rVV10": [-13.73, -18.5, -19.35, -20.18], "optB88-vdW": [-13.22, -18.0, -18.84, -19.67], "RPBE": [-11.36, -16.14, -16.98, -17.81]}, "agreement": "The functionals agree on the sign at 300 °C, where they differ by up to 2.37 eV, or 13% of its mean size."}, "Al(CH3)3": {"reaction": "Al(CH3)3(g) → 1/4 Al4C3(s) + 9/4 CH4(g)", "electronic energy, and free energy at 200, 300 and 400 °C with each gas at 1 bar, in eV": {"rev-vdW-DF2": [-1.58, -1.92, -1.98, -2.05], "r²SCAN+rVV10": [-1.71, -2.04, -2.11, -2.17], "optB88-vdW": [-1.54, -1.87, -1.94, -2.01], "RPBE": [-1.62, -1.69, -1.75]}}}, "decomposition_in_the_gas": {"method": "Single points in Gaussian bases in our DFT code, on PBE0-D3(BJ) structures, for the single steps that a search with the learned potential OrbMol-v2 found likeliest. Saddles have transition-state theory's rates, and bonds that break without one a ceiling, from rejoining at every collision. The rates are for 10 Pa of the vapour in 100 Pa of N2, and are forward ones alone, so less is lost where the products rejoin. Surfaces, chains and routes of several steps aren't counted, and can be far faster. Against 5 measured rates of silanes' and aluminium alkyls' eliminations at high pressure, the rates were off by a mean factor of 18.1 in ωB97M-V, 19.8 in PBE0-D3(BJ) and 86.0 in r²SCAN-D4. As free-energy barriers, in ωB97M-V, 8 differences between them of over 0.2 eV (0.68 on average) were 29% off, and 100% had the right sign. So ωB97M-V missed our pass mark (tenfold, with differences under 50% off and 85% right in sign). No transition metal's rate was checked, nor the slowing at low pressure. These rates aren't in the simulation.", "Co(iPr-dad)2": {"fastest_at_400_°C": "Co(iPr-dad)2 → Co(CH3CH(CH3)NCHCHNCHCH3)(iPr-dad) + CH3", "doubts": ["The total lacks Co(iPr-dad)2 → Co(CH3CH(CH3)NCHCHNH)(iPr-dad) + CH3CHCH2, which has no rate but may be faster."], "log10 of a ceiling on the calculated channels' forward rate per second at 200, 300 and 400 °C": {"ωB97M-V": [-4.6, -0.4, 2.6], "PBE0-D3(BJ)": [-3.8, 0.3, 3.2], "r²SCAN-D4": [-2.3, 1.6, 4.3], "ωB97M(2)": [-4.8, -0.5, 2.5]}}, "Al(CH3)3": {"fastest_at_400_°C": "Al(CH3)3 → Al(CH3)2 + CH3", "log10 of a ceiling on the calculated channels' forward rate per second at 200, 300 and 400 °C": {"ωB97M-V": [-21.6, -14.8, -9.9], "PBE0-D3(BJ)": [-18.9, -12.6, -8.1], "r²SCAN-D4": [-17.6, -11.4, -7.1], "ωB97M(2)": [-21.1, -14.3, -9.6], "CCSD(T)": [-20.3, -13.7, -9.0]}}}}, "simulated_growth": {"about": "Simulated every 25 °C. Growth is the metal's atoms a nm² in the last cycle, and counts from 0.15. It's unlimited, as in chemical vapour deposition, if it's over 30 or if a dose of the precursor by itself still deposits over a quarter as much after 200 to 1,900 s of it, on the shared steps, which lack any traps or routes that this cycle's add. That deposit may then still be changing, by tenfold or more. What one reactant deposits otherwise is named at about that share, and etching is a net loss of the metal. Such rates assume an endless supply of gas. Self-limited growth needn't be saturated, since the cycle may clear the residues that stop a reactant by itself. A window is where growth is self-limited, the metal's share of the deposit is within 9 at.% of the film's, the precursor doesn't go on depositing with its residues, and no foreign solid is named. One is named only if it's favoured at the end of every dose (in unlimited growth, of the precursor's), among the elements and the incomplete set of compounds, nearly all binary, that were calculated. The face also has to hold over one atom a nm² of each of its foreign elements, even if only in whole ligands, so a solid may be favoured within a window too. Of several, the one that gains most for each of its atoms is named, though another may be more stable. All four functionals put every checked deposition from a halide, a carbonyl or RuO4 too far uphill, by about half of its enthalpy's mean size, so a lack of growth, or etching, may be false even where they agree.", "doubt": "The precursor's carbon has no sink in the model's main runs, so any that stays shuts the face, and limits the growth by assumption. A lack of deposition by the precursor alone, or a window's upper end, is therefore no sign that it's stable. In the other limit, if its carbon can also become graphite with no barrier, which may be too easy, the precursor alone first goes on depositing at 475 °C in rev-vdW-DF2. Only bare C atoms and chains become graphite, so any other fragments can jam the face, and delay that by over 100 K.", "rev-vdW-DF2": {"outcomes": {"50 to 650 °C": "no growth of CoAl, with solid C favoured"}, "°C": [100, 150, 200, 250, 300, 350, 400], "Co in a cycle": [0, 0, 0, 0, 0, 0, 0], "Al in a cycle": [0, 0, 0, 0, 0, 0, 0], "Co from the precursor alone, with no sink for its carbon": [0, 0, 0, 0, 0, 0, 0], "Co from the precursor alone, if its residues can form solids, and its carbon graphite, with no barrier": [0, 0, 0, 0, 0, 0.011, 0.046], "C left in broken ligands by its first dose": [16, 15], "at_400_°C_where_the_cycles_give_no_growth": {"left_on_each_nm2": {"Al(CH3)*": 6.6, "CCC*": 5.4, "Al*": 0.67}, "most_limiting_step": "None was confirmed. Making Al(CH3)* → Al* + CH3* ten times faster both ways raises the growth a few cycles later from 2.7e-07 to 1.1e-06, the most of 1 tried that pile up no residue, but that gain fades. Over the last 20 of 200 more cycles the mean growth is 1.2e-07 with that haste, and 9.1e-08 without. No other step was followed so long."}}, "r²SCAN+rVV10": {"outcomes": {"50 to 650 °C": "no growth of CoAl, with solid C favoured"}, "°C": [100, 150, 200, 250, 300, 350, 400], "Co in a cycle": [0, 0, 0, 0, 0, 0, 0], "Al in a cycle": [0, 0, 0, 0, 0, 0, 0], "Co from the precursor alone, with no sink for its carbon": [0, 0.0096, 0, 0, 0, 0, 0], "Co from the precursor alone, if its residues can form solids, and its carbon graphite, with no barrier": [0, 0.012, 0, 0, 0, 0, 0], "still_changing_in_the_last_cycle": "150 °C", "C left in broken ligands by its first dose": [15, 15, 12], "at_400_°C_where_the_cycles_give_no_growth": {"left_on_each_nm2": {"Al(CH3)*": 6.9, "CCC*": 5.4, "Al*": 0.64}}}, "optB88-vdW": {"outcomes": {"50 to 650 °C": "no growth of CoAl, with solid C favoured"}, "°C": [100, 150, 200, 250, 300, 350, 400], "Co in a cycle": [0, 0, 0, 0, 0, 0, 0], "Al in a cycle": [0, 0, 0, 0, 0, 0, 0], "Co from the precursor alone, with no sink for its carbon": [0, 0, 0, 0, 0, 0, 0], "Co from the precursor alone, if its residues can form solids, and its carbon graphite, with no barrier": [0, 0, 0, 0, 0, 0.025, 0.12], "C left in broken ligands by its first dose": [15, 16, 16], "at_400_°C_where_the_cycles_give_no_growth": {"left_on_each_nm2": {"Al(CH3)*": 6.6, "CCC*": 5.4, "Al*": 0.73}, "most_limiting_step": "None was found within a few cycles, but making CH3* → CH3(g) ten times faster both ways helps later. Over the last 20 of 200 more cycles the mean growth is 7e-07 with that haste, and 3.2e-07 without. No other step was followed so long."}}, "RPBE": {"outcomes": {"50 to 650 °C": "no growth of CoAl, with solid C favoured"}, "°C": [100, 150, 200, 250, 300, 350, 400], "Co in a cycle": [0, 0, 0, 0, 0, 0, 0], "Al in a cycle": [0, 0, 0, 0, 0, 0, 0], "Co from the precursor alone, with no sink for its carbon": [0, 0, 0, 0, 0, 0, 0], "Co from the precursor alone, if its residues can form solids, and its carbon graphite, with no barrier": [0, 0, 0, 0, 0, 0, 0], "C left in broken ligands by its first dose": [0, 0, 0, 0, 0, 0, 0], "at_400_°C_where_the_cycles_give_no_growth": {"left_on_each_nm2": {"CCC*": 5.4, "Al(CH3)*": 4.4, "Al*": 2.6}, "most_limiting_step": "None was confirmed. Making Al(CH3)* → Al* + CH3* ten times faster both ways raises the growth a few cycles later from 5.4e-08 to 2.1e-07, the most of 2 tried that pile up no residue, but that gain fades. Over the last 20 of 200 more cycles the mean growth is 2.3e-08 with that haste, and 1.9e-08 without. No other step was followed so long."}}, "rev-vdW-DF2, if every adsorbate crowds every other": {"50 to 650 °C": "no growth of CoAl, with solid C favoured"}}, "one_simulated_cycle": {"about": "Cycle 100 of rev-vdW-DF2's simulation at 400 °C, on each nm². Only the largest amounts are given.", "doses": [{"dose": "Co(iPr-dad)2", "gases_given_off_less_taken_up": {}, "left_after_its_purge": {"Al(CH3)*": 6.6, "CCC*": 5.4, "Al*": 0.67}, "change_in_solids": {}}, {"dose": "Al(CH3)3", "gases_given_off_less_taken_up": {}, "left_after_its_purge": {"Al(CH3)*": 6.6, "CCC*": 5.4, "Al*": 0.67}, "change_in_solids": {}}]}, "simulated_window_up_to_400_°C": {"rev-vdW-DF2": "none", "r²SCAN+rVV10": "none", "optB88-vdW": "none", "RPBE": "none", "agreement": "No functional has one.", "rev-vdW-DF2, if every adsorbate crowds every other": "none"}}